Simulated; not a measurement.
{"formula": "Ca6Cu2Ga", "space_group": "Immm", "property": "orbital make-up of the electronic states", "method": {"name": "r²SCAN, with Löwdin's projections of the states", "program": "our DFT code", "known_error": "In our tests on 61 crystals, our DFT code and VASP agreed within 0.05 eV on a centre and 1 point on a share nine times in ten, but another choice of orbitals often changes a share by 10 to 60% of itself, and typically moves a centre by 0.1 eV, or by 0.3 for an early metal's d and 0.7 for a metal's p."}, "notes": ["Our DFT code projects the states on free atoms' orbitals, made orthogonal by Löwdin's method, and our own script averages over energy, so counts and shares are approximate.", "A shell's centre is the mean energy of the middle 80% of its filled states, over all its element's atoms, and its marks are the means around their 10% and 90% points. Its count includes its share of the bonds, so a formally empty shell has one too.", "Energies are from the Fermi level, and states are counted down to −12 eV, or −17 for Ga 4s and Ga 4p. A shell may have gaps between its marks, so its centre is a mean and needn't be a level. Weight in a distant band can pull a mark far out, and the centre too.", "Densities of states are of both spins, and are converged to about 5%, except beside narrow peaks and in dips. Those at the Fermi level are averaged over about 0.1 eV, so beside a steep edge they take in its tail.", "The rest of the states lies in shells that aren't named, such as most elements' outer s, or in no orbital, as between the atoms. Most metals' empty p shells aren't projected on, so their neighbours' counts and shares take in part of that weight.", "The empty d shell of Ca is projected on for the shares, and not for the counts.", "The d shell of Ca is wide enough to take in part of the neighbours' states, so its weight at the Fermi level can be too high."], "structure": {"cell": {"a": 9.678, "b": 10.072, "c": 10.639}, "sites": [["Ca", "8l", 0, 0.3086, 0.2392], ["Ca", "8m", 0.2016, 0, 0.1722], ["Ca", "8n", 0.2796, 0.3189, 0], ["Cu", "4g", 0, 0.13, 0], ["Cu", "4i", 0, 0, 0.3861], ["Ga", "2b", 0, 0.5, 0.5], ["Ga", "2d", 0.5, 0, 0.5]], "relaxed_in": "r²SCAN", "starting_structure": "a calculated one from the Alexandria database"}, "values": {"filled_shells": {"Cu 3d": {"electrons_per_atom": 9.9, "centre_eV": -3.03, "lower_mark_eV": -3.4, "upper_mark_eV": -2.6}, "Ga 4s": {"electrons_per_atom": 1.7, "centre_eV": -5.55, "lower_mark_eV": -6.2, "upper_mark_eV": -2.7}, "Ga 4p": {"electrons_per_atom": 3.6, "centre_eV": -1.02, "lower_mark_eV": -2.4, "upper_mark_eV": -0.2}}, "states_at_the_fermi_level_per_eV_per_atom": 0.66, "mean_states_per_eV_per_atom_in_ranges_from_the_fermi_level": {"−1.5 to 0 eV": 0.56, "−0.3 to 0 eV": 0.78, "0 to 0.3 eV": 0.71, "0 to 1.5 eV": 0.78}, "shares_at_the_fermi_level_percent": {"Ca 3d": 54, "Ga 4p": 15, "Cu 3d": 2, "the rest": 28}, "states_at_the_fermi_level_per_eV_per_atom_of_its_element": {"Ca 3d": 0.54, "Cu 3d": 0.054, "Ga 4s": 0.015, "Ga 4p": 0.9}}, "ground_state": {"method": "r²SCAN", "program": "our DFT code", "energy_above_hull_meV_per_atom": 49, "magnetic_order": "none"}, "notes_on_the_results": {"notes": ["Within 1.5 eV of the Fermi level the density of states, per eV and atom and averaged over about 0.1 eV, is highest (1.00) at +0.65 eV. Within 1.5 eV of the Fermi level it is lowest (0.33) at −1.45 eV."]}, "run_times": {"this_property": ["Our DFT code, r²SCAN single point with density of states, 2 runs (18 atoms, 5×5×5 k-mesh, 10×10×10 k-mesh for the density of states): 75 s to 2.7 min each on 16 vCPUs.", "Of these, the runs added for the analysis of the shells (methods run: r²SCAN) used 43 vCPU-minutes.", "Of these, the runs added for the analysis of the Fermi level (methods run: r²SCAN) used 20 vCPU-minutes.", "A calculation may also rest on runs that weren't added for it."]}}